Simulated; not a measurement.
{"formula": "Rb3CeAc2O6", "space_group": "C2/m", "property": "effective masses", "method": {"name": "r²SCAN+U without spin–orbit coupling or phonons, as the bare bands' conductivity masses, averaged over each edge's carriers at 300 K", "program": "The DFT code and BoltzTraP2 26.3.1"}, "notes": ["A carrier's mass is the harmonic mean over directions.", "The distance to the next band is the least at one k-point, among the states within 0.1 eV of the edge.", "A density-of-states mass is that of one band with both spins which would hold as many carriers.", "Spin–orbit coupling on its heavy atoms can change the masses markedly.", "The moments are held in their order, which a real crystal may have lost at 300 K. Another order, even of nearly the same energy, can halve or double a heavy mass.", "Values are capped at 50 mₑ. A heavier mass is only rough, and the interpolation's noise can make it far too light.", "These masses can depend strongly on the U, and with the same U two codes differed by a quarter in one of our tests. Real carriers in such a crystal may hop as small polarons, which are left out.", "The remaining notes are on the crystal's structure and ground state.", "In our tests on UO₂, CeO₂ and CeF₃, the gap in r²SCAN+U was about 1 to 3 eV too narrow (against the measured gaps in Chen and Kaltsoyannis, J. Phys. Chem. C 126, 11426, 2022; Lukens et al., Chemical Science, 2023; and Itoh et al., Journal of Luminescence, 2009).", "r²SCAN+U can choose the wrong magnetic order, or give one to a crystal that really has none."], "caution": "Some of these results are doubtful; see the notes after them.", "structure": {"cell": {"a": 6.599, "b": 11.431, "c": 6.922, "beta": 108.5}, "sites": [["Rb", "2a", 0, 0, 0], ["Rb", "4g", 0, 0.3367, 0], ["Ce", "2d", 0, 0.5, 0.5], ["Ac", "4h", 0, 0.1669, 0.5], ["O", "4i", 0.2393, 0, 0.6846], ["O", "8j", 0.2227, 0.339, 0.6851]], "relaxed_in": "r²SCAN+U (U = 1 eV on Ce)", "starting_structure": "a calculated one from the Alexandria database"}, "values": {"electron_mass_mₑ": 0.57, "electron_masses_by_direction_mₑ": {"at 2° from [101]": 0.54, "along b": 0.57, "at 5° from [10−1]": 0.59}, "electron_density_of_states_mass_mₑ": 0.67, "effective_density_of_conduction_states_at_300_K_per_cm3": 1.4e+19, "conduction_bottom_at": "Γ", "distance_to_the_next_conduction_band_of_its_spin_eV": 0.72, "distance_to_the_conduction_bottom_of_the_other_spin_eV": 0.02, "hole_mass_mₑ": "over 50", "hole_masses_by_direction_mₑ": {"at 13° from the normal to the ab plane": "over 50", "at 13° from a": "over 50", "along b": "over 50"}, "hole_density_of_states_mass_mₑ": 19, "effective_density_of_valence_states_at_300_K_per_cm3": 2e+21, "valence_top_at": "Γ", "distance_to_the_next_valence_band_of_its_spin_eV": 2.63, "distance_to_the_valence_top_of_the_other_spin_eV": 2.64}, "ground_state": {"method": "r²SCAN+U", "program": "dft", "energy_above_hull_meV_per_atom": 4, "magnetic_order": "ferromagnetic", "kind_of_order_is_decided_in_this_method": false}, "notes_on_the_results": {"notes": ["Holes, whose edge lies at Γ: 150 mₑ at 13° from the normal to the ab plane, 350 at 13° from a and 870 along b, with a harmonic mean of 290. Their density-of-states mass, that of one band with both spins which would hold as many carriers as all their valleys do, is 18.6 mₑ. At the edge's own wavevector, the next band of its spin lies 2.72 eV lower. Among the states within 0.1 eV of the edge, that vertical distance falls to about 2.63 eV. The other spin's edge lies about 2.64 eV lower.", "The gap of these bands, 1.05 eV, is well under HSE06's, 2.36, so their edges may be other states than the real ones, or have other shapes.", "The conduction band may be cerium's 4f, which r²SCAN misplaces.", "The remaining notes are on the crystal's structure and ground state.", "The magnetic order is undecided, since the lowest states are too close to rank with confidence."], "on_the_method": {"known_error": "We have no test on magnets or on bands as narrow as its holes', whose masses depend strongly on the functional and the U, and whose real carriers often hop as small polarons."}}, "run_times": {"this_property": ["r²SCAN+U single point with band energies, 7 runs (12 atoms, 192 k-points, spin-polarised): from 34 s (bands at 267 k-points) to 79 s (bands at 320 k-points) on 16 vCPUs, summing to 5.8 min.", "BoltzTraP2, band interpolation and Boltzmann transport (12 atoms, 5 bands, 602 irreducible k-points): 25 s on 4 vCPUs (AMD EPYC).", "Together these used 95 vCPU-minutes."]}}